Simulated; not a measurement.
{"what": "The passage of one Mg atom through graphene with a trivacancy.", "series": ["Metals through graphene with a trivacancy (the metal changes)", "Mg through openings in graphene (the opening changes)"], "method": "Plane-wave PAW DFT in our DFT code, with a smooth cutoff about 390 eV, Gaussian smearing of 0.05 eV, a dipole correction and a search for lower electronic states at each minimum and top. Structures, and every value that names no other method, are from r²SCAN+rVV10 on a shifted 2×2 k-mesh, at its own lattice constant. The values of HSE06+rVV10, rev-vdW-DF2, RPBE are single points at those structures, and not their own minima or saddles. HSE06's rVV10 has our DFT code's own fitted damping. RPBE has no dispersion. Each value under energies includes the change that r²SCAN+rVV10 gave on a shifted 4×4 k-mesh. The periodic cell is neutral, with one guest, and the sheet free-standing, with no substrate, metal film or field. Energies are static, with no zero-point or thermal terms, and with collinear spin and no spin–orbit coupling.", "search": "The learned potential PET-MAD-S 1.6 proposed the structures: it dropped the atom on up to ten spots of each face (or of one, where they're alike) and put it at 16 random places in the sheet, all within 2.9 Å of the defect's middle, and relaxed 1 way through, of which 1 had its minima relaxed in DFT. The minima and tops given here were then relaxed in r²SCAN+rVV10, with every atom free and the cell fixed, the tops by a climbing elastic band. The atom was also dropped into the widest channel in r²SCAN+rVV10 itself. The path is the lowest over all those hops, which may be joined through copies by symmetry. Hops that looked far lower than the highest weren't climbed. No path was tried on which the atom stays behind in place of one of the sheet's, so a lower route may exist.", "lab_check": "The barriers are unchecked, as we found no measured one for a metal's passage through a known opening. Against related measurements, mostly on supported sheets or bulk crystals, r²SCAN+rVV10 missed two of our marks. Taking a top under the free atom's energy plus 0.3 eV as passable, it gave 4 of 5 reported outcomes (3 of them inferred with DFT's help), but not the only one that was blocked, Au at bilayer silica. For K on graphene it gave a binding 46% (0.46 eV) stronger, and a height just over 7% lower, than those on graphite, against marks of 25% and 7%. It met our marks on 6 bond lengths in graphene's holes (1.2% off on average; 4 are EXAFS fits of N-doped carbon powders) and on adatoms' sites and magnetism (5 of 6 right, but not Co's site).", "known_errors": "The search can miss a lower path or minimum. A second one, with other random starts and twice the effort, moved 5 of 58 random cases' barriers by over 0.1 eV: one down by 0.4 eV (53%), and four up by 8 to 14%. Another learned potential led DFT to a barrier over 0.1 eV lower in 2 of 27 (by 4 to 5%), and to such a deeper minimum in 1 of 28 (by 7% of its binding). Cells about twice as large moved 10 barriers by 0.05 eV on average (1.5% of their mean, but 45% of the smallest), and their binding energies by up to 7%, though the cases that depend most on the k-mesh weren't among them. In 4 cases VASP, on the same structures, differed by up to 0.02 eV in the barrier (at most 8%) and up to 0.13 eV in the binding energy (29% of that one).", "definitions": "A minimum counts if the guest has pulled none of the sheet's atoms from its place and lies within 3.7 Å of the defect's axis, or else only where no other was found. A landing is the lowest such one that an atom dropped from that side relaxed into, which can lie within the sheet, or at which the proposed paths stopped at over 0.5 Å from the middle on that side, if the way from there has the same top. A barrier is the path's top over that landing, so it leaves out the energy to get away again afterwards. The binding energy is the free atom's and the empty sheet's, less that of the deepest minimum that counts, which needn't lie on the path. A height is over the sheet's middle plane, as that lies about the atom. The solid metal is hcp Mg.", "empty_sheet": {"cell": "C69", "unstrained_lattice_constant_A": 2.455, "faces_are_alike": true, "widest_straight_channel_radius_to_the_nuclei_A": 1.91, "buckling_A": 0.0, "cell_moment_muB": {"r²SCAN+rVV10": 1.0, "HSE06+rVV10": 1.0, "rev-vdW-DF2": 1.0, "RPBE": 1.0}, "about_the_moments": "On the finer k-mesh r²SCAN+rVV10 gives the cell 0.5 μB, so these moments, and the splitting of any levels, come partly from the coarser one.", "work_function_of_the_upper_face_eV": 4.8, "about": "This is the lowest form that was found from starts near the plain cut. One whose atoms have hopped to other sites could be lower.", "largest_move_as_the_opening_relaxed_A": 0.47}, "free_atom_moment_muB": {"r²SCAN+rVV10": 0.0, "HSE06+rVV10": 0.0, "rev-vdW-DF2": 0.0, "RPBE": 0.0}, "outcome": "In r²SCAN+rVV10 the opening holds the atom 3.1 eV more tightly than the perfect sheet does, so getting away costs more than passing.", "energies": {"barrier_from_above_eV": {"r²SCAN+rVV10": 0.19, "HSE06+rVV10": 0.38, "rev-vdW-DF2": 0.38, "RPBE": 0.53}, "binding_energy_eV": {"r²SCAN+rVV10": 3.2, "HSE06+rVV10": 3.13, "rev-vdW-DF2": 2.76, "RPBE": 2.24}, "top_over_the_free_atom_eV": {"r²SCAN+rVV10": -3.01, "HSE06+rVV10": -2.75, "rev-vdW-DF2": -2.38, "RPBE": -1.71}, "deepest_minimum_over_the_solid_metal_eV": {"r²SCAN+rVV10": -1.38}, "top_over_the_solid_metal_eV": {"r²SCAN+rVV10": -1.19}, "deepest_minimum_over_an_adatom_on_the_perfect_sheet_eV": {"r²SCAN+rVV10": -3.06, "HSE06+rVV10": -2.96, "rev-vdW-DF2": -2.61, "RPBE": -2.29}, "top_over_an_adatom_on_the_perfect_sheet_eV": {"r²SCAN+rVV10": -2.86, "HSE06+rVV10": -2.57, "rev-vdW-DF2": -2.23, "RPBE": -1.76}}, "agreement": {"barrier_from_above": "The 4 functionals span 0.34 eV (179% of r²SCAN+rVV10's value), and agree on the sign.", "binding_energy": "The 4 functionals span 0.96 eV (30% of r²SCAN+rVV10's value), and agree on the sign.", "top_over_the_free_atom": "The 4 functionals span 1.30 eV (43% of r²SCAN+rVV10's value), and agree on the sign."}, "landing_from_above": {"height_A": 0.93, "nearest_neighbours_A": {"C": [2.03, 2.18, 2.19, 2.28]}, "guest_hirshfeld_moment_muB": 0.0, "guest_bader_charge_e": 1.66, "largest_move_of_a_sheet_atom_A": 0.34, "cell_moment_muB": {"r²SCAN+rVV10": 0.0, "HSE06+rVV10": 0.0, "rev-vdW-DF2": 0.0, "RPBE": 0.0}, "work_function_of_the_upper_face_eV": 3.79}, "top_of_the_path": {"height_A": -0.11, "nearest_neighbours_A": {"C": [1.97, 2.09, 2.12, 2.27]}, "guest_hirshfeld_moment_muB": 0.01, "guest_bader_charge_e": 1.67, "sheet_bonds_opened": ["C–C from 1.81 to 2.40 Å", "C–C from 1.84 to 2.44 Å"], "largest_move_of_a_sheet_atom_A": 0.42, "cell_moment_muB": {"r²SCAN+rVV10": 0.0, "HSE06+rVV10": 0.0, "rev-vdW-DF2": 0.0, "RPBE": 0.0}, "work_function_of_the_upper_face_eV": 4.41, "energy_of_bending_the_sheet_alone_eV": 1.41}, "path": {"about": "From above to below, in r²SCAN+rVV10, without the finer mesh. Energies count from the landing from above, and the images' include the smearing's entropy.", "steps": [{"minimum_eV": 0.0, "height_A": 0.93, "nearest_neighbours_A": {"C": [2.03, 2.18, 2.19, 2.28]}}, {"hop": "climbed", "top_eV": 0.2, "images_height_A": [0.93, 0.58, -0.11, -0.64, -0.93], "images_eV": [0.0, 0.13, 0.24, 0.15, 0.0], "images_cell_moment_muB": [0, 0, 0, 0, 0]}, {"minimum_eV": 0.0, "height_A": -0.93, "nearest_neighbours_A": {"C": [2.03, 2.18, 2.19, 2.28]}}], "crosses_this_far_from_the_axis_A": 0.4}, "structures": {"about": "Cartesian positions in Å, from r²SCAN+rVV10, of the guest and of 24 of the sheet's atoms about its way.", "cell": [[14.728, 0.0, 0.0], [-7.364, 12.755, 0.0], [0.0, 0.0, 14.0]], "empty": ["C -1.23 2.19 0.00", "C 0.00 1.60 0.00", "C -1.24 3.63 0.00", "C 2.44 -4.03 0.00", "C 1.39 -1.63 0.00", "C 2.46 -2.60 0.00", "C 2.37 -0.11 0.00", "C 3.69 -0.62 0.00", "C 1.23 2.19 0.00", "C 2.40 1.37 0.00", "C 0.00 4.33 0.00", "C 1.24 3.63 0.00", "C 3.74 -2.02 0.00", "C 3.64 2.16 0.00", "C -3.69 -0.61 0.00", "C -2.44 -4.03 0.00", "C -3.74 -2.02 0.00", "C -2.46 -2.60 0.00", "C -2.38 -0.10 0.00", "C -3.65 2.17 0.00", "C -2.40 1.37 0.00", "C 0.00 -3.87 0.00", "C -1.38 -1.64 0.00", "C 0.00 -2.23 0.00"], "landing_from_above": ["Mg 0.00 -0.36 0.98", "C -1.20 2.24 0.15", "C 0.00 1.57 0.34", "C -1.23 3.66 0.03", "C 2.45 -4.06 -0.02", "C 1.36 -1.76 0.01", "C 2.48 -2.63 0.00", "C 2.42 -0.02 0.02", "C 3.69 -0.61 0.01", "C 1.20 2.24 0.15", "C 2.40 1.44 0.07", "C 0.00 4.36 0.02", "C 1.23 3.66 0.03", "C 3.74 -2.01 -0.01", "C 3.65 2.20 0.02", "C -3.69 -0.61 0.01", "C -2.45 -4.06 -0.02", "C -3.73 -2.01 -0.01", "C -2.48 -2.63 0.00", "C -2.43 -0.01 0.02", "C -3.65 2.20 0.02", "C -2.40 1.44 0.07", "C 0.00 -3.94 -0.04", "C -1.36 -1.77 0.01", "C 0.00 -2.39 -0.06"], "top_of_the_path": ["Mg -0.04 -0.35 -0.10", "C -1.21 2.30 -0.05", "C 0.00 1.63 -0.07", "C -1.23 3.71 0.00", "C 2.46 -4.11 0.04", "C 1.30 -1.97 0.18", "C 2.47 -2.69 0.07", "C 2.47 0.10 -0.13", "C 3.67 -0.59 -0.07", "C 1.20 2.29 -0.03", "C 2.42 1.51 -0.04", "C 0.00 4.41 0.01", "C 1.23 3.70 0.00", "C 3.71 -2.00 0.00", "C 3.67 2.24 -0.02", "C -3.67 -0.58 -0.08", "C -2.46 -4.11 0.06", "C -3.70 -2.00 0.01", "C -2.47 -2.69 0.10", "C -2.47 0.11 -0.18", "C -3.67 2.24 -0.03", "C -2.43 1.52 -0.06", "C 0.00 -4.08 0.05", "C -1.29 -1.98 0.23", "C 0.00 -2.60 0.10"]}, "run_times": ["relaxation with r²SCAN+rVV10 in our DFT code (2 atoms): 4 s on 8 vCPUs (AMD EPYC).", "starting structures, relaxed by the learned potential PET-MAD-S 1.6 (69 atoms): 50 s on 4 vCPUs (AMD EPYC).", "r²SCAN+rVV10 relaxations in our DFT code, with searches for lower electronic states, 21 runs (69 to 70 atoms): 84 to 368 s each on 16 vCPUs (AMD EPYC, Intel Xeon).", "a search for resting places and paths, by the learned potential PET-MAD-S 1.6 (70 atoms): 124 s on 8 vCPUs (Intel Xeon).", "r²SCAN+rVV10 climbing elastic band in our DFT code, with a search for lower electronic states at its top (70 atoms): 1,154 s on 16 vCPUs (Intel Xeon).", "single points in our DFT code, with searches for lower electronic states, by r²SCAN+rVV10, rev-vdW-DF2, RPBE, 4 runs (1 to 70 atoms): 50 to 450 s each on 16 vCPUs (AMD EPYC).", "HSE06+rVV10 single point in our DFT code, started from r²SCAN+rVV10's, with searches for lower electronic states, 4 runs (1 to 70 atoms): 14 to 29 s each on one H200.", "single points in our DFT code, with searches for lower electronic states, by r²SCAN+rVV10 (69 atoms): 102 s on 16 vCPUs (AMD EPYC).", "r²SCAN+rVV10 relaxation of the solid metal in our DFT code (2 atoms): 16 s on 8 vCPUs (AMD EPYC)."]}